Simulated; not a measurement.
{"formula": "Ru2Zn2Ge", "space_group": "P4/mbm", "property": "orbital make-up of the electronic states", "method": {"name": "r²SCAN, with Löwdin's projections of the states", "program": "our DFT code", "known_error": "In our tests on 61 crystals, our DFT code and VASP agreed within 0.05 eV on a centre and 1 point on a share nine times in ten, but another choice of orbitals often changes a share by 10 to 60% of itself, and typically moves a centre by 0.1 eV, or by 0.3 for an early metal's d and 0.7 for a metal's p."}, "notes": ["Our DFT code projects the states on free atoms' orbitals, made orthogonal by Löwdin's method, and our own script averages over energy, so counts and shares are approximate.", "A shell's centre is the mean energy of the middle 80% of its filled states, over all its element's atoms, and its marks are the means around their 10% and 90% points. Its count includes its share of the bonds, so a formally empty shell has one too.", "In our tests against measurement (in arXiv:1505.05245 and arXiv:2007.11150), r²SCAN put the d states of Zn and Cd 1.6 to 3.2 eV too high.", "Energies are from the Fermi level, and states are counted down to −12 eV, or −17 for Zn 3d, Ge 4s and Ge 4p. A shell may have gaps between its marks, so its centre is a mean and needn't be a level. Weight in a distant band can pull a mark far out, and the centre too.", "Densities of states are of both spins, and are converged to about 5%, except beside narrow peaks and in dips. Those at the Fermi level are averaged over about 0.1 eV, so beside a steep edge they take in its tail.", "The rest of the states lies in shells that aren't named, such as most elements' outer s, or in no orbital, as between the atoms. Most metals' empty p shells aren't projected on, so their neighbours' counts and shares take in part of that weight."], "values": {"filled_shells": {"Ru 4d": {"electrons_per_atom": 7.8, "centre_eV": -2.21, "lower_mark_eV": -5.0, "upper_mark_eV": -0.4}, "Zn 3d": {"electrons_per_atom": 10.0, "centre_eV": -7.01, "lower_mark_eV": -7.3, "upper_mark_eV": -6.4}, "Ge 4s": {"electrons_per_atom": 1.4, "centre_eV": -9.26, "lower_mark_eV": -10.4, "upper_mark_eV": -5.1}, "Ge 4p": {"electrons_per_atom": 2.8, "centre_eV": -3.95, "lower_mark_eV": -6.7, "upper_mark_eV": -1.8}}, "states_at_the_fermi_level_per_eV_per_atom": 0.54, "mean_states_per_eV_per_atom_in_ranges_from_the_fermi_level": {"−1.5 to 0 eV": 0.79, "−0.3 to 0 eV": 1.0, "0 to 0.3 eV": 0.36, "0 to 1.5 eV": 0.34}, "shares_at_the_fermi_level_percent": {"Ru 4d": 87, "Ge 4p": 3, "Zn 3d": 1, "the rest": 8}, "states_at_the_fermi_level_per_eV_per_atom_of_its_element": {"Ru 4d": 1.18, "Zn 3d": 0.017, "Ge 4s": 0.012, "Ge 4p": 0.091}}, "structure": {"cell": {"a": 6.235, "c": 3.853}, "sites": [["Ru", "4g", 0.1482, 0.6482, 0], ["Zn", "4h", 0.3474, 0.8474, 0.5], ["Ge", "2a", 0, 0, 0]], "relaxed_in": "r²SCAN", "starting_structure": "a calculated one from the Alexandria database"}, "ground_state": {"method": "r²SCAN", "program": "our DFT code", "energy_above_hull_meV_per_atom": 96, "magnetic_order": "none"}, "notes_on_the_results": {"notes": ["Within 1.5 eV of the Fermi level the density of states, per eV and atom and averaged over about 0.1 eV, is highest (1.11) at −0.20 eV. It stays above half of that from −1.18 to −0.03 eV. Within 1.5 eV of the Fermi level it is lowest (0.21) at +0.40 eV."]}, "run_times": {"this_property": ["Our DFT code, r²SCAN single point with density of states (10 atoms, 324 k-points, 2,057-point k-mesh for the density of states): 30 s on 16 vCPUs (Intel Xeon)."]}}